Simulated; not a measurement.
{"formula": "Cr4OF11", "space_group": "P1", "property": "a calculation that gave no result", "of": {"calculation": "magnetocrystalline anisotropy", "settings": {"functional": "r2SCAN", "self-consistent": false}}, "method": {"name": "magnetocrystalline anisotropy, for the crystal as relaxed in r²SCAN+U (U = 1 eV on Cr)", "program": "dft"}, "notes": ["The remaining notes are on the crystal's structure and ground state.", "In our tests on five chlorides and bromides, the gap in r²SCAN with a U was up to 1.5 eV too narrow. We have tested no fluoride, whose gap may be several eV too narrow.", "r²SCAN+U can choose the wrong magnetic order, or give one to a crystal that really has none."], "caution": "The crystal's structure or ground state is in some doubt; see the notes after the results.", "structure": {"cell": {"a": 4.883, "b": 5.219, "c": 7.2, "alpha": 84.87, "beta": 90.08, "gamma": 89.17}, "sites": [["Cr", "1a", 0, 0, 0], ["Cr", "1a", 0.0088, 0.9868, 0.5024], ["Cr", "1a", 0.5084, 0.4866, 0.5024], ["Cr", "1a", 0.5254, 0.4747, 0.0004], ["O", "1a", 0.8239, 0.2988, 0.9364], ["F", "1a", 0.1407, 0.9884, 0.752], ["F", "1a", 0.1892, 0.3053, 0.437], ["F", "1a", 0.2029, 0.6772, 0.0607], ["F", "1a", 0.3241, 0.1704, 0.0697], ["F", "1a", 0.329, 0.8067, 0.4337], ["F", "1a", 0.3792, 0.4891, 0.7527], ["F", "1a", 0.6419, 0.4821, 0.2527], ["F", "1a", 0.6882, 0.1665, 0.5719], ["F", "1a", 0.698, 0.7987, 0.9368], ["F", "1a", 0.8278, 0.6684, 0.5668], ["F", "1a", 0.8755, 0.9841, 0.2521]], "relaxed_in": "r²SCAN+U (U = 1 eV on Cr)", "starting_structure": "a calculated one from the Alexandria database"}, "ground_state": {"method": "r²SCAN+U", "program": "dft", "energy_above_hull_meV_per_atom": 30, "magnetic_order": "ferromagnetic", "kind_of_order_is_decided_in_this_method": false}, "notes_on_the_results": {"notes": ["The anisotropy is not settled, since the spins' response to spin–orbit coupling comes out unstable. An unstable response may be the method's fault, or the calculated collinear order may be no minimum.", "The remaining notes are on the crystal's structure and ground state.", "The magnetic order is undecided, since the runs disagree on how the lowest states rank."]}, "run_times": {"this_calculation": ["r²SCAN single point with force-theorem magnetic anisotropy, stopped by an error, 3 runs (16 atoms, 80 k-points, spin-polarised): 72 s to 2.5 min each on 16 vCPUs (Intel Xeon), summing to 5.1 min."]}}